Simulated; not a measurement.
{"formula": "HfCo4In", "space_group": "F-43m", "property": "orbital make-up of the electronic states", "method": {"name": "r²SCAN, with Löwdin's projections of the states", "program": "our DFT code", "known_error": "In our tests on 61 crystals, our DFT code and VASP agreed within 0.05 eV on a centre and 1 point on a share nine times in ten, but another choice of orbitals often changes a share by 10 to 60% of itself, and typically moves a centre by 0.1 eV, or by 0.3 for an early metal's d and 0.7 for a metal's p."}, "notes": ["Our DFT code projects the states on free atoms' orbitals, made orthogonal by Löwdin's method, and our own script averages over energy, so counts and shares are approximate.", "A shell's centre is the mean energy of the middle 80% of its filled states, over all its element's atoms, and its marks are the means around their 10% and 90% points. Its count includes its share of the bonds, so a formally empty shell has one too.", "Energies are from the Fermi level, and states are counted down to −12 eV, or −17 for Hf 5d, In 5s and In 5p. A shell may have gaps between its marks, so its centre is a mean and needn't be a level. Weight in a distant band can pull a mark far out, and the centre too.", "Densities of states are of both spins, and are converged to about 5%, except beside narrow peaks and in dips. Those at the Fermi level are averaged over about 0.1 eV, so beside a steep edge they take in its tail.", "The rest of the states lies in shells that aren't named, such as most elements' outer s, or in no orbital, as between the atoms. Most metals' empty p shells aren't projected on, so their neighbours' counts and shares take in part of that weight.", "These states are calculated without spin–orbit coupling, which would split Hf 5d and In 5p.", "The remaining notes are on the crystal's structure and ground state.", "r²SCAN puts the magnetic metals Cr, Fe and Co too low in energy beside many of their compounds, so one that has been made can seem unstable, most of all where that element is among its competing phases.", "r²SCAN can give a metal moments that are too large, or that the real one lacks, and can choose the wrong order."], "structure": {"cell": {"a": 6.916}, "sites": [["Hf", "4a", 0, 0, 0], ["Co", "16e", 0.6262, 0.6262, 0.6262], ["In", "4c", 0.25, 0.25, 0.25]], "relaxed_in": "r²SCAN", "starting_structure": "a calculated one from the Alexandria database"}, "values": {"filled_shells": {"Hf 5d": {"electrons_per_atom": 3.3, "centre_eV": -2.84, "lower_mark_eV": -5.9, "upper_mark_eV": -0.6}, "Co 3d": {"electrons_per_atom": 7.7, "centre_eV": -2.73, "lower_mark_eV": -4.5, "upper_mark_eV": -0.9}, "In 5s": {"electrons_per_atom": 1.2, "centre_eV": -7.09, "lower_mark_eV": -8.9, "upper_mark_eV": -2.9}, "In 5p": {"electrons_per_atom": 2.8, "centre_eV": -3.68, "lower_mark_eV": -6.5, "upper_mark_eV": -0.6}}, "states_at_the_fermi_level_per_eV_per_atom": 1.4, "mean_states_per_eV_per_atom_in_ranges_from_the_fermi_level": {"−1.5 to 0 eV": 0.8, "−0.3 to 0 eV": 1.05, "0 to 0.3 eV": 0.98, "0 to 1.5 eV": 0.86}, "shares_at_the_fermi_level_percent": {"Co 3d": 75, "In 5p": 8, "Hf 5d": 8, "the rest": 8}, "states_at_the_fermi_level_per_eV_per_atom_of_its_element": {"Hf 5d": 0.69, "Co 3d": 1.58, "In 5s": 0.036, "In 5p": 0.69}}, "ground_state": {"method": "r²SCAN", "program": "our DFT code", "energy_above_hull_meV_per_atom": 39, "magnetic_order": "ferromagnetic"}, "notes_on_the_results": {"notes": ["Within 1.5 eV of the Fermi level the density of states, per eV and atom and averaged over about 0.1 eV, is highest (1.40) at the Fermi level. It stays above half of that from −0.23 to +0.23 eV. Within 1.5 eV of the Fermi level it is lowest (0.47) at +0.35 eV."]}, "run_times": {"this_property": ["Our DFT code, r²SCAN single point with density of states (6 atoms, 9×9×9 k-mesh, 17×17×17 k-mesh for the density of states, spin-polarised): 88 s on 4 vCPUs (AMD EPYC)."]}}